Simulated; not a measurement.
{"formula": "Zr2FeNiSb2", "space_group": "I-42d", "property": "orbital make-up of the electronic states", "method": {"name": "r²SCAN, with Löwdin's projections of the states", "program": "our DFT code", "known_error": "In our tests on 61 crystals, our DFT code and VASP agreed within 0.05 eV on a centre and 1 point on a share nine times in ten, but another choice of orbitals often changes a share by 10 to 60% of itself, and typically moves a centre by 0.1 eV, or by 0.3 for an early metal's d and 0.7 for a metal's p."}, "notes": ["Our DFT code projects the states on free atoms' orbitals, made orthogonal by Löwdin's method, and our own script averages over energy, so counts and shares are approximate.", "A shell's centre is the mean energy of the middle 80% of its filled states, over all its element's atoms, and its marks are the means around their 10% and 90% points. Its count includes its share of the bonds, so a formally empty shell has one too.", "Energies are from the valence-band top, and states are counted down to −12 eV, or −17 for Zr 4d, Sb 5s and Sb 5p. A shell may have gaps between its marks, so its centre is a mean and needn't be a level. Weight in a distant band can pull a mark far out, and the centre too.", "The shares of the highest filled and the lowest empty state are means over any states that are degenerate with them. Those within 0.3 eV can differ, since a flatter band nearby can outweigh that state.", "The rest of the states lies in shells that aren't named, such as most elements' outer s, or in no orbital, as between the atoms. Most metals' empty p shells aren't projected on, so their neighbours' counts and shares take in part of that weight.", "These states are calculated without spin–orbit coupling, which would split Sb 5p."], "caution": "The crystal's structure or ground state is in some doubt; see the notes after the results.", "values": {"filled_shells": {"Zr 4d": {"electrons_per_atom": 3.2, "centre_eV": -2.11, "lower_mark_eV": -5.9, "upper_mark_eV": -0.5}, "Fe 3d": {"electrons_per_atom": 7.1, "centre_eV": -0.91, "lower_mark_eV": -2.7, "upper_mark_eV": -0.3}, "Ni 3d": {"electrons_per_atom": 8.9, "centre_eV": -2.22, "lower_mark_eV": -3.6, "upper_mark_eV": -1.5}, "Sb 5s": {"electrons_per_atom": 1.5, "centre_eV": -10.09, "lower_mark_eV": -10.7, "upper_mark_eV": -7.9}, "Sb 5p": {"electrons_per_atom": 3.7, "centre_eV": -3.55, "lower_mark_eV": -5.2, "upper_mark_eV": -1.3}}, "shares_within_0.3_eV_of_the_valence_band_top_percent": {"Fe 3d": 62, "Zr 4d": 19, "Sb 5p": 8, "Ni 3d": 3, "the rest": 8}, "shares_within_0.3_eV_of_the_conduction_band_bottom_percent": {"Zr 4d": 43, "Fe 3d": 25, "Ni 3d": 19, "Sb 5p": 10, "the rest": 4}, "shares_of_the_highest_filled_state_percent": {"Fe 3d": 66, "Zr 4d": 14, "Sb 5p": 7, "Ni 3d": 4, "the rest": 9}, "shares_of_the_lowest_empty_state_percent": {"Zr 4d": 42, "Ni 3d": 24, "Fe 3d": 23, "Sb 5p": 9, "the rest": 3}}, "structure": {"cell": {"a": 6.092, "c": 12.17}, "sites": [["Zr", "8d", 0.246, 0.25, 0.125], ["Fe", "4a", 0, 0, 0], ["Ni", "4b", 0, 0, 0.5], ["Sb", "8d", 0.7548, 0.25, 0.125]], "relaxed_in": "r²SCAN", "starting_structure": "a calculated one from the Open Quantum Materials Database"}, "ground_state": {"method": "r²SCAN", "program": "our DFT code", "energy_above_hull_meV_per_atom": 0, "magnetic_order": "none"}, "notes_on_the_results": {"notes": ["The remaining notes are on the crystal's structure and ground state.", "Without spin–orbit coupling, a narrow gap in r²SCAN of a compound of Sb, Te, Hg or Tl can be too wide as well as too narrow."]}, "run_times": {"this_property": ["Our DFT code, r²SCAN single point with density of states (12 atoms, 6×6×6 k-mesh, 10×10×10 k-mesh for the density of states): 59 s on 16 vCPUs (AMD EPYC)."]}}